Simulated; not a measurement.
{"formula": "ZrTi2Sb3", "space_group": "Pmc2_1", "property": "orbital make-up of the electronic states", "method": {"name": "r²SCAN, with Löwdin's projections of the states", "program": "our DFT code", "known_error": "In our tests on 61 crystals, our DFT code and VASP agreed within 0.05 eV on a centre and 1 point on a share nine times in ten, but another choice of orbitals often changes a share by 10 to 60% of itself, and typically moves a centre by 0.1 eV, or by 0.3 for an early metal's d and 0.7 for a metal's p."}, "notes": ["Our DFT code projects the states on free atoms' orbitals, made orthogonal by Löwdin's method, and our own script averages over energy, so counts and shares are approximate.", "A shell's centre is the mean energy of the middle 80% of its filled states, over all its element's atoms, and its marks are the means around their 10% and 90% points. Its count includes its share of the bonds, so a formally empty shell has one too.", "Energies are from the Fermi level, and states are counted down to −17 eV. A shell may have gaps between its marks, so its centre is a mean and needn't be a level. Weight in a distant band can pull a mark far out, and the centre too.", "Densities of states are of both spins, and are converged to about 5%, except beside narrow peaks and in dips. Those at the Fermi level are averaged over about 0.1 eV, so beside a steep edge they take in its tail.", "The rest of the states lies in shells that aren't named, such as most elements' outer s, or in no orbital, as between the atoms. Most metals' empty p shells aren't projected on, so their neighbours' counts and shares take in part of that weight.", "These states are calculated without spin–orbit coupling, which would split Sb 5p.", "The remaining notes are on the crystal's structure and ground state.", "r²SCAN can give a metal moments that are too large, or that the real one lacks, and can choose the wrong order."], "caution": "The crystal's structure or ground state is in some doubt; see the notes after the results.", "structure": {"cell": {"a": 3.887, "b": 10.575, "c": 6.627}, "sites": [["Zr", "2a", 0, 0.1102, 0], ["Ti", "2a", 0, 0.2229, 0.4816], ["Ti", "2b", 0.5, 0.4635, 0.5004], ["Sb", "2a", 0, 0.3882, 0.7957], ["Sb", "2b", 0.5, 0.0733, 0.6679], ["Sb", "2b", 0.5, 0.2868, 0.1919]], "relaxed_in": "r²SCAN", "starting_structure": "a calculated one from the Alexandria database"}, "values": {"filled_shells": {"Zr 4d": {"electrons_per_atom": 3.1, "centre_eV": -2.26, "lower_mark_eV": null, "upper_mark_eV": -0.6}, "Ti 3d": {"electrons_per_atom": 2.9, "centre_eV": -1.62, "lower_mark_eV": -4.7, "upper_mark_eV": -0.3}, "Sb 5s": {"electrons_per_atom": 1.6, "centre_eV": -9.63, "lower_mark_eV": -10.8, "upper_mark_eV": -7.2}, "Sb 5p": {"electrons_per_atom": 3.7, "centre_eV": -2.96, "lower_mark_eV": -4.9, "upper_mark_eV": -1.2}}, "states_at_the_fermi_level_per_eV_per_atom": 0.39, "mean_states_per_eV_per_atom_in_ranges_from_the_fermi_level": {"−1.5 to 0 eV": 0.67, "−0.3 to 0 eV": 0.4, "0 to 0.3 eV": 0.52, "0 to 1.5 eV": 0.88}, "shares_at_the_fermi_level_percent": {"Ti 3d": 51, "Zr 4d": 29, "Sb 5p": 12, "Sb 5s": 1, "the rest": 7}, "states_at_the_fermi_level_per_eV_per_atom_of_its_element": {"Zr 4d": 0.69, "Ti 3d": 0.6, "Sb 5s": 0.004, "Sb 5p": 0.092}}, "ground_state": {"method": "r²SCAN", "program": "our DFT code", "energy_above_hull_meV_per_atom": 63, "magnetic_order": "ferromagnetic", "kind_of_order_is_decided_in_this_method": false}, "notes_on_the_results": {"notes": ["Part of Zr 4d lies far down, among the s bands, which pull its lower mark down to −6.4 eV, so that isn't given as a value.", "Within 1.5 eV of the Fermi level the density of states, per eV and atom and averaged over about 0.1 eV, is highest (1.16) at +0.85 eV. Within 1.5 eV of the Fermi level it is lowest (0.38) at −0.05 eV.", "The remaining notes are on the crystal's structure and ground state.", "The magnetic order is undecided, since the lowest states are too close to rank with confidence."]}, "run_times": {"this_property": ["Our DFT code, r²SCAN single point with density of states (12 atoms, 216 k-points, 1,190-point k-mesh for the density of states, spin-polarised): 8.1 min on 16 vCPUs (Intel Xeon)."]}}